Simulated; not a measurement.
{"formula": "CuCrSe2", "space_group": "R3m", "property": "surface energy and band edges", "of": {"face": "(1 0 -1 4)", "terminations": ["half a plane of Cu, with Se at 1.37 Å beneath it as cut", "half a plane of Cu, with CrSe at 1.12 Å beneath it as cut"]}, "method": {"name": "r²SCAN on a slab", "program": "dft", "known_error": "Magnets with a gap are untested, and on ten faces of other crystals ionisation energies were on average 0.8 eV too low in r²SCAN and 0.4 eV off in HSE06, and up to 1.7 and 1.1 too low."}, "notes": ["Those differ slightly, which adds to the error of any difference between the runs, and can by itself fail a check.", "The slab was started in the crystal's magnetic order, and no other was tried at the face.", "The band edges given are the crystal's own.", "The surface stress is rough: in our test on one face of a metal, it went from 0.8 to 1.9 N/m with the mesh and the thickness.", "The moments are sizes, for each element's outermost atoms, however deep those lie. Each is within a sphere whose radius is about 0.4 of its atom's shortest bond, so a change in that bond at the face changes the value by that alone.", "The cut leaves half of one plane on each side, and a face that ends in a whole plane can have very different values.", "The slab's two sides differ, so its energy and stress are their means, and any pair of numbers is in the order of the terminations.", "The slab's atoms weren't shaken in DFT, so any distortion that orders the orbitals at the face may have been missed. In our tests with a U on six faces whose ions have a choice of orbitals, shaking lowered two surface energies, by 12 and 23%.", "The slab is bare and stoichiometric. A learned potential (PET-OMat) chose its cut and starting positions, from which r²SCAN relaxed it, with its middle held. A reconstruction may have been missed.", "The remaining notes are on the crystal's structure and ground state.", "r²SCAN can choose the wrong magnetic order, or give one to a crystal that really has none."], "caution": "Some of these results are doubtful; see the notes after them.", "values": {"mean_surface_energy_J_per_m2": 0.6, "ionisation_energy_eV": [5.2, 5.17], "electron_affinity_eV": [4.82, 4.79], "work_function_eV": [5.13, 5.1], "mean_tensile_surface_stress_averaged_over_directions_N_per_m": 0.5, "outer_atoms_move_out_from_slab_middle_A": [{"Cu": -1.77}, {"Cu": -1.84}], "moment_within_spheres_of_topmost_atoms_μB": [{"Cr": 2.97}, {"Cr": 3.03}], "their_moment_within_spheres_in_the_crystal_μB": [{"Cr": 2.95}, {"Cr": 2.95}]}, "structure": {"cell": {"a": 3.725, "c": 19.067}, "sites": [["Cu", "3a", 0, 0, 0], ["Cr", "3a", 0, 0, 0.1434], ["Se", "3a", 0, 0, 0.397], ["Se", "3a", 0, 0, 0.8783]], "relaxed_in": "r²SCAN", "starting_structure": "a measured one from the Crystallography Open Database", "slab": {"atoms": 48, "thickness_A": 16.0, "surface_cell": {"a": 3.72, "b": 15.35, "gamma": 90.0}}}, "ground_state": {"method": "r²SCAN", "program": "dft", "energy_above_hull_meV_per_atom": 37, "magnetic_order": "antiferromagnetic"}, "notes_on_the_results": {"notes": ["Relaxing forms new Cu–Se bonds of 2.52 Å in place of severed ones.", "It moves Cu atoms by up to 2.0 Å, so the values are of a face that has rearranged, and may no longer end as it was cut.", "The slab has next to no gap. That may be because its faces have states of their own or charge passes between them, but also because its d or f electrons have filled other orbitals than in the crystal, so all its values are doubtful.", "A calculation of the band edges in HSE06 failed.", "The cut breaks 7.0 Cr–Se (2.51 to 2.63 Å) and 7.0 Cu–Se (2.32 to 2.47 Å) bonds per nm², besides 1.7 Cu–Cr (2.73 Å) contacts, for the two new faces together.", "Another cut of this face gives 0.51 J/m², as the mean of its two sides.", "The remaining notes are on the crystal's structure and ground state.", "Learned potentials relaxed some other structures of this formula and put them higher, and DFT didn't calculate them, so one may still be lower.", "Without a U, the gap in r²SCAN of a compound with moments on an open d shell can be several times too narrow."]}, "run_times": {"this_property": ["The learned potential PET-OMat, first guess at the structure, which DFT may not use (8 atoms): 8 s on 4 vCPUs (Intel Xeon).", "The learned potential PET-OMat, screening and relaxations of candidate slabs, 3 runs (at most 96 atoms): from 38 s (1 face) to 4.1 min (12 faces) on 16 vCPUs, summing to 5.6 min.", "r²SCAN single point, 21 runs (spin-polarised): from 22 s (8 atoms, 208 k-points) to 6.1 min (48 atoms, 60 k-points, cell with vacuum) on 16 vCPUs (AMD EPYC), summing to 53 min.", "r²SCAN single point, 2 runs (8 atoms, spin-polarised): 58 s (264 k-points) and 61 s (285 k-points) on 4 vCPUs (AMD EPYC).", "r²SCAN relaxation in a fixed cell, 11 runs (spin-polarised, cell with vacuum): from 48 s (32 atoms, 12 k-points, 4 steps) to 6.3 min (48 atoms, 30 k-points, 8 steps) on 16 vCPUs (AMD EPYC), summing to 27 min.", "HSE06 single point with band energies (8 atoms, 64 k-points, bands at 4 k-points, spin-polarised): 52 s on 16 vCPUs (AMD EPYC).", "PBEsol+U single point, 6 runs (8 atoms, 16 k-points, spin-polarised): 3 to 10 s each on 4 vCPUs, summing to 45 s.", "PBEsol+U search for the lowest filling of the orbitals (8 atoms, 16 k-points, spin-polarised, light settings): 11 s on 4 vCPUs (Intel Xeon 6975P-C).", "HSE06 single point with band energies (8 atoms, 64 k-points, bands at 4 k-points, spin-polarised): 2.2 min on 16 vCPUs (AMD EPYC).", "r²SCAN single point with band energies, 2 runs (8 atoms, bands at 1 k-point, spin-polarised): 10 s (64 k-points) and 15 s (128 k-points) on 4 vCPUs (AMD EPYC).", "r²SCAN single point with band energies, 2 runs (spin-polarised, cell with vacuum): 7.5 min (72 atoms, 15 k-points, bands at 17 k-points) and 8.5 min (48 atoms, 60 k-points, bands at 21 k-points) on 16 vCPUs (AMD EPYC).", "HSE06 single point, unfinished, 3 runs (32 atoms, 12 k-points, spin-polarised, cell with vacuum): 5.0 h each on 16 vCPUs (AMD EPYC), summing to 15 h.", "HSE06 single point (48 atoms, 6 k-points, spin-polarised, cell with vacuum): 82 min on 32 vCPUs (AMD EPYC).", "Together these used 312 vCPU-hours.", "These runs were for 4 cuts of its faces together."]}}